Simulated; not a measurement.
{"formula": "CaAgO2", "space_group": "C2/m", "property": "optical response and colour of a metal", "method": {"name": "r²SCAN", "program": "dft", "known_error": "In our tests on 21 metals, its reflectance near 633 nm missed the measured one by 4 percentage points in the median, but by 19 to 28 in copper, TiN and AuAl₂, and in an earlier test by 38 in VN."}, "notes": ["The spectrum is that of independent particles, without local fields or spin–orbit coupling. The free electrons' damping isn't calculated, but taken as 0.1 eV. The transitions between bands are smeared by 0.1 eV, and their lifetimes, which would smooth peaks and dips, are left out.", "A reflectance is a flat surface's at normal incidence, and the colour is that of its mirror reflection in daylight. They and ε are means over polarisations. The film is free-standing and has that mean ε, and the sunlight is AM1.5G. The sphere is far smaller than the wavelength, and a value for a range is a mean over photon energy.", "r²SCAN puts the filled d bands of Ag too high, so any transitions from them begin too low, in a true metal by some tenths of an eV."], "caution": "Some of these results are doubtful; see the notes after them.", "values": {"unscreened_plasma_energy_of_free_electrons_eV": null, "polarisation_of_plasmon_and_onset": "none, as they are those of the mean ε", "lowest_plasmon_eV": null, "interband_onset_eV": null, "reflectance_percent": {"450 nm": 28, "550 nm": 35, "633 nm": 44, "650 nm": 44}, "permittivity_at_633_nm": {"ε1": 1.3, "ε2": 7.2}, "interband_ε2": {"0.5 eV": 23, "0.75 eV": 35, "1 eV": 20, "1.25 eV": 10, "1.5 eV": 6.7, "2 eV": 7.2, "3 eV": 2.5, "5 eV": 2.5}, "colour_CIELAB": {"L*": 67, "a*": 6, "b*": 12, "C*": 14}, "sunlight_absorbed_by_an_opaque_piece_percent": 60, "daylight_through_a_10_nm_film_percent": 58, "width_of_hyperbolic_range_eV": 0.8, "absorption_of_a_small_sphere_in_water_um2_per_um3": {"400 to 700 nm": 34, "700 to 1350 nm": 5.3}, "mean_interband_ε2_from_800_to_2500_nm": 20}, "structure": {"cell": {"a": 6.818, "b": 9.211, "c": 3.403, "beta": 91.44}, "sites": [["Ag", "2a", 0, 0, 0], ["Ag", "2b", 0, 0.5, 0], ["Ca", "4f", 0.25, 0.25, 0.5], ["O", "4g", 0, 0.2286, 0], ["O", "4i", 0.2499, 0, 0.3636]], "relaxed_in": "r²SCAN", "starting_structure": "a calculated one from the Alexandria database"}, "ground_state": {"method": "r²SCAN", "program": "dft", "energy_above_hull_meV_per_atom": 0, "magnetic_order": "none"}, "notes_on_the_results": {"notes": ["In this method it is a semimetal, whose few free carriers depend on how the Fermi level is smeared. Their plasma energy comes out under 0.1 eV, which is too rough to count as a value, and the plasmon gets none either.", "Up to 8 eV, the mean ε₂ of the transitions between bands has local peaks of 38 at 0.7 eV and 2.8 at 5.2 eV. It is already over 1 at 0.3 eV, the lowest energy that is looked at, so no onset is given.", "At 633 nm, by axis, ε is −4.5 + 4.5i along b, −0.20 + 11i at 39° from c and 8.6 + 6.5i at 37° from a. Depending on the polarisation, the reflectance runs from 30 to 59%, a contrast of 29 points.", "Between 0.5 and 5 eV, a small sphere of it in water absorbs with its most prominent peak at 3.02 eV, where its cross-section for each volume is 45 μm² per μm³ and ε is −1.5 + 3.3i for the polarisation that absorbs most. The sphere's plasmon needs ε₁ near −3.5 and a small ε₂.", "From 1.18 eV to 1.98 eV the crystal is hyperbolic: ε₁ is negative for one polarisation and positive for another, and in both larger in size than ε₂. The loss matters least at 1.60 eV, where ε is −11 + 4.8i along b and 8.0 + 3.6i at 23° from a. Its lower end is set by the negative ε₁, and just beyond it ε is −26 + 27i along b. Its upper end is set by the negative ε₁, and just beyond it ε is −4.3 + 4.4i along b.", "The remaining notes are on the crystal's structure and ground state.", "The ground state's bands, in r²SCAN, touch or overlap only slightly, and that functional can close a real gap."]}, "run_times": {"this_property": ["r²SCAN single point with independent-particle optics (8 atoms, 640 k-points, 44 empty bands): 13 min on 4 vCPUs (AMD EPYC)."]}}